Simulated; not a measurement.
{"formula": "CoP3O9", "space_group": "P2_12_12_1", "property": "Bader charges", "method": {"name": "r²SCAN+U (U = 2.3 eV on Co), with Bader's analysis of the density", "program": "our DFT code", "known_error": "In our tests on over 100 crystals, our DFT code's and VASP's mean charges of an element differed by 0.01 e in the median, and by about 0.3 e at most, in perchlorates, where our DFT code's match a calculation with all the electrons."}, "notes": ["Sites are numbered by element in the order of the structure's list, and are given only where an element's atoms differ by 0.05 e or more.", "A Bader charge is not an oxidation state: in a salt it's usually smaller, and in an alloy it also counts how the atoms share the space.", "Our own script averages the atoms' charges, and gives any maximum of the density on a bond between two like atoms of a non-metal or metalloid to those atoms.", "The remaining notes are on the crystal's structure and ground state.", "In our tests on oxides, the gap in r²SCAN with a U missed measured ones by 0.5 eV on average, and was about as often too wide as too narrow.", "r²SCAN+U can choose the wrong magnetic order, or give one to a crystal that really has none."], "structure": {"cell": {"a": 8.361, "b": 8.384, "c": 8.543}, "sites": [["Co", "4a", 0.1343, 0.1391, 0.3536], ["P", "4a", 0.0293, 0.6803, 0.8116], ["P", "4a", 0.1807, 0.5096, 0.3077], ["P", "4a", 0.2056, 0.1945, 0.9499], ["O", "4a", 0.0453, 0.2253, 0.8541], ["O", "4a", 0.1002, 0.3661, 0.3764], ["O", "4a", 0.0992, 0.5897, 0.1737], ["O", "4a", 0.1013, 0.1217, 0.5853], ["O", "4a", 0.131, 0.8144, 0.8672], ["O", "4a", 0.1424, 0.5354, 0.7565], ["O", "4a", 0.1606, 0.1611, 0.1141], ["O", "4a", 0.1869, 0.9163, 0.3609], ["O", "4a", 0.2125, 0.6331, 0.4455]], "relaxed_in": "r²SCAN+U (U = 2.3 eV on Co)", "starting_structure": "a calculated one from the Materials Project"}, "values": {"mean_charges_e": {"Co": 1.94, "P": 3.89, "O": -1.51}, "charges_of_unlike_sites_e": {"O1": -1.6, "O2": -1.44, "O3": -1.47, "O4": -1.47, "O5": -1.48, "O6": -1.59, "O7": -1.51, "O8": -1.44, "O9": -1.59}, "mean_basin_volumes_Å3": {"Co": 7.5, "P": 2.8, "O": 14.9}}, "ground_state": {"method": "r²SCAN+U", "program": "our DFT code", "energy_above_hull_meV_per_atom": 9, "magnetic_order": "antiferromagnetic", "kind_of_order_is_decided_in_this_method": false}, "notes_on_the_results": {"notes": ["The remaining notes are on the crystal's structure and ground state.", "The crystal lies 9 meV per atom above another structure of this formula, one from the Materials Project in space group Pbcm."]}, "run_times": {"this_property": ["Our DFT code, r²SCAN+U single point with Bader charges (52 atoms, 96 k-points, spin-polarised): 5.2 min on 16 vCPUs (Intel Xeon)."]}}